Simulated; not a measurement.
{"formula": "C26H34Br2N2", "space_group": "P-1", "property": "refractive index and optical absorption", "method": {"name": "r²SCAN+rVV10 by independent particles, moved to HSE06's gap, without excitons, local fields, phonons or spin–orbit coupling", "program": "dft", "known_error": "In our tests on three crystals of molecules or rare-gas atoms the refractive index was 6 to 9% too high, partly because their relaxed cells are denser than the measured ones."}, "notes": ["Local fields, which are strong in a molecule or a molecular ion, would lower the index most along its bonds, and can halve the birefringence.", "The onsets rest on HSE06's gap, which is too narrow in such crystals, and leave out excitons, which lower a real edge and so take back much of that error, or reverse it. In our two tests, that gap lay 0.3 and 0.4 eV above the measured edge of absorption.", "Coordinates of k are in the reciprocal axes of the conventional cell.", "The remaining notes are on the crystal's structure and ground state.", "In a crystal of molecules, the gap in r²SCAN+rVV10 was typically 35 to 45% narrower than by G₀W₀ in our tests."], "values": {"refractive_index_at_long_wavelengths": 1.71, "electronic_permittivity": 2.92, "refractive_index_at_589_nm": 1.74, "refractive_index_at_589_nm_by_polarisation": {"at 27° from b": 1.59, "at 38° from a": 1.75, "at 39° from c": 1.86}, "birefringence_at_long_wavelengths": 0.241, "birefringence_at_589_nm": 0.268, "abbe_number": 34, "onset_of_direct_absorption_at_1_per_μm_eV": 4.84, "onset_above_band_gap_eV": 0.1, "onset_of_direct_absorption_at_10_per_μm_eV": 5.45, "direct_absorption_at_589_nm_per_μm": 0, "efficiency_of_an_ideal_solar_cell_0.5_μm_thick_by_direct_absorption_percent": 0.0}, "structure": {"cell": {"a": 5.827, "b": 9.838, "c": 10.09, "alpha": 92.92, "beta": 92.54, "gamma": 95.75}, "sites": [["C", "2i", 0.0051, 0.4553, 0.4353], ["C", "2i", 0.0292, 0.547, 0.2069], ["C", "2i", 0.0569, 0.9305, 0.8229], ["C", "2i", 0.0829, 0.957, 0.2249], ["C", "2i", 0.0911, 0.8267, 0.7098], ["C", "2i", 0.1339, 0.533, 0.3315], ["C", "2i", 0.1403, 0.2353, 0.356], ["C", "2i", 0.1489, 0.6136, 0.1086], ["C", "2i", 0.2785, 0.1223, 0.4048], ["C", "2i", 0.3126, 0.0166, 0.2932], ["C", "2i", 0.3614, 0.5903, 0.3576], ["C", "2i", 0.3766, 0.6652, 0.1364], ["C", "2i", 0.4839, 0.6567, 0.2607], ["H", "2i", 0.0179, 0.1034, 0.7049], ["H", "2i", 0.0343, 0.1223, 0.0984], ["H", "2i", 0.0652, 0.6251, 0.0126], ["H", "2i", 0.1124, 0.8865, 0.1417], ["H", "2i", 0.1489, 0.4951, 0.8145], ["H", "2i", 0.1743, 0.5705, 0.604], ["H", "2i", 0.1908, 0.7467, 0.7467], ["H", "2i", 0.0336, 0.2865, 0.5392], ["H", "2i", 0.1928, 0.8773, 0.6337], ["H", "2i", 0.1853, 0.0716, 0.4842], ["H", "2i", 0.2235, 0.9744, 0.8683], ["H", "2i", 0.2396, 0.2894, 0.281], ["H", "2i", 0.3397, 0.2996, 0.7175], ["H", "2i", 0.4075, 0.9352, 0.3315], ["H", "2i", 0.4207, 0.0658, 0.2193], ["H", "2i", 0.4446, 0.1681, 0.4497], ["H", "2i", 0.4491, 0.5842, 0.4538], ["N", "2i", 0.1213, 0.3349, 0.4671], ["Br", "2i", 0.454, 0.2498, 0.9994]], "relaxed_in": "r²SCAN+rVV10", "starting_structure": "a measured one from the Crystallography Open Database"}, "ground_state": {"method": "r²SCAN+rVV10", "program": "dft", "energy_above_hull_meV_per_atom": 160, "magnetic_order": "none"}, "notes_on_the_results": {"notes": ["Every transition is moved up by 1.07 eV, which makes the least direct gap 4.75 eV, as in HSE06. That is also its band gap, to within 0.02 eV.", "The transition across r²SCAN+rVV10's least direct gap, at the zone-boundary point k = (0.5, 0, 0), is forbidden or nearly so: its Kane energy 2|p|²/m is under 0.01 eV. The first transition at that point whose mean Kane energy is 1 eV or more lies 0.72 eV higher.", "Some polarisation reaches 1 per μm at 4.80 eV, and at 4.95 eV all of them do, a spread of 0.16 eV. The first polarisation lies at 40° from b and the last at 39° from c, 85° apart.", "Up to 12 eV, the mean ε₂, smoothed by 0.1 eV, has peaks of 2.7 at 5.6 eV, 3.2 at 6.1 eV and 1.3 at 7.6 eV.", "The remaining notes are on the crystal's structure and ground state.", "Its volume ends 5% smaller than in the measured structure from which it began. The calculation leaves out thermal and zero-point expansion."]}, "run_times": {"this_property": ["HSE06 single point with band energies (64 atoms, 12 k-points, bands at 5 k-points): 28 s on 32 vCPUs (Intel Xeon).", "r²SCAN+rVV10 single point with independent-particle optics (64 atoms, 36 k-points, 18-point k-mesh for the optics, 227 bands, k·p interpolation between the k-points): 45 s on 16 vCPUs (Intel Xeon).", "r²SCAN+rVV10 single point with independent-particle optics (64 atoms, 36 k-points, 1 k-point for the optics, 94 empty bands): 47 s on 16 vCPUs (Intel Xeon).", "Together these used 39 vCPU-minutes."]}}